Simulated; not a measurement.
{"formula": "NbBO4", "space_group": "I4_1/amd", "property": "electronic permittivity and Born charges", "method": {"name": "HSE06 perturbation theory, with the ions held, on the structure from r²SCAN", "program": "dft", "known_error": "In our tests of HSE06 on 19 crystals without moments, the electronic permittivity was typically 2% from the measured one, and at worst 35% too low."}, "notes": ["The indices and the reflectance, at normal incidence, hold well below the gap and above the vibrations, and the polarisability is by Clausius and Mossotti's relation. A single permittivity is a mean over directions, and the single index and the reflectance follow from the mean electronic permittivity. The principal indices are listed lowest first, and the birefringence is their spread.", "Tensors have x along a and y in the plane of a and b, and a Born tensor is that of the atom at its site's listed position, with a row for each direction of the field.", "The structure's stability wasn't tested in HSE06.", "The remaining notes are on the crystal's structure and ground state.", "In a wide-gap oxide of Ti, V, Nb, Ta, Mo or W, the gap in r²SCAN is typically 0 to 15% below the measured edge of absorption, by our tests."], "values": {"electronic_permittivity": 5.04, "refractive_index": 2.25, "principal_refractive_indices": [2.244, 2.244, 2.249], "birefringence": 0.005, "reflectance_below_the_gap": 0.147, "electronic_polarisability_Å3_per_formula_unit": 7.3, "electronic_permittivity_tensor": [[5.03, 0, 0], [0, 5.03, 0], [0, 0, 5.06]], "born_charges_e": [{"site": "Nb", "mean": 6.26, "tensor": [[6.82, 0, 0], [0, 6.82, 0], [0, 0, 5.16]]}, {"site": "B", "mean": 3.16, "tensor": [[2.67, 0, 0], [0, 2.67, 0], [0, 0, 4.15]]}, {"site": "O", "mean": -2.36, "tensor": [[-1.07, 0, 0], [0, -3.67, -0.3], [0, 0.01, -2.33]]}]}, "structure": {"origin_choice": 2, "cell": {"a": 6.238, "c": 5.474}, "sites": [["Nb", "4a", 0, 0.75, 0.125], ["B", "4b", 0, 0.25, 0.375], ["O", "16h", 0, 0.0719, 0.2]], "relaxed_in": "r²SCAN", "starting_structure": "a measured one from the Crystallography Open Database"}, "ground_state": {"method": "r²SCAN", "program": "dft", "energy_above_hull_meV_per_atom": 0, "magnetic_order": "none"}, "run_times": {"this_property": ["HSE06 single point (12 atoms, 3×3×3 k-mesh): 8 s on 16 vCPUs (Intel Xeon).", "HSE06 DFPT permittivity and Born charges with their ground state (12 atoms, 3×3×3 k-mesh, 4×4×4 k-mesh for the field's response in a reduced basis, 3×3×3 k-mesh for the exact exchange in that response): 7.2 min on 16 vCPUs (AMD EPYC).", "Together these used 1.9 vCPU-hours."]}}